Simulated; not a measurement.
{"formula": "Ba2SrTi3O9", "space_group": "Cmm2", "property": "refractive index and optical absorption", "method": {"name": "r²SCAN by independent particles, moved to HSE06's gap, without excitons, local fields, phonons or spin–orbit coupling", "program": "dft", "known_error": "In our tests on 54 crystals with direct gaps over 1.2 eV, it missed the refractive index measured below the gap by 3% on average, while Abbe numbers were about a quarter too high, and absorption near the edge was often only half the measured."}, "notes": ["The onsets share the error of HSE06's gap. In our tests on 25 oxides of early transition metals to which it gave 2 to 4 eV, HSE06 missed the measured gap, mostly an edge of absorption, by 0.4 eV on average, and was usually too wide.", "Coordinates of k are in the reciprocal axes of the conventional cell.", "The remaining notes are on the crystal's structure and ground state.", "The gap in r²SCAN is typically 20 to 30% too narrow, by our tests."], "values": {"refractive_index_at_long_wavelengths": 2.23, "electronic_permittivity": 4.96, "refractive_index_at_589_nm": 2.31, "refractive_index_at_589_nm_by_polarisation": {"along a": 2.33, "along b": 2.33, "along c": 2.27}, "birefringence_at_long_wavelengths": 0.041, "birefringence_at_589_nm": 0.059, "abbe_number": 20, "onset_of_direct_absorption_at_1_per_μm_eV": 3.8, "onset_above_band_gap_eV": 0.47, "onset_of_direct_absorption_at_10_per_μm_eV": 4.19, "direct_absorption_at_589_nm_per_μm": 0, "efficiency_of_an_ideal_solar_cell_0.5_μm_thick_by_direct_absorption_percent": 0.4}, "structure": {"cell": {"a": 5.593, "b": 16.755, "c": 4.038}, "sites": [["Ba", "4e", 0, 0.333, 0], ["Sr", "2a", 0, 0, 0.0118], ["Ti", "2b", 0, 0.5, 0.5161], ["Ti", "4e", 0, 0.1647, 0.5159], ["O", "2b", 0, 0.5, 0.971], ["O", "4c", 0.25, 0.25, 0.4844], ["O", "4e", 0, 0.1629, 0.9717], ["O", "8f", 0.2469, 0.0817, 0.4788]], "relaxed_in": "r²SCAN", "starting_structure": "a calculated one from the Materials Project"}, "ground_state": {"method": "r²SCAN", "program": "dft", "energy_above_hull_meV_per_atom": 6, "magnetic_order": "none"}, "notes_on_the_results": {"notes": ["Every transition is moved up by 1.09 eV, which makes the least direct gap 3.64 eV, as in HSE06. The band gap in HSE06 is 3.32 eV, and without phonons nothing is absorbed between the two.", "The transition across r²SCAN's least direct gap, at a point near k = (0, 0.22, 0), is weak: its Kane energy 2|p|²/m is 0.06 eV, as a mean over polarisations (0.19 along a, 0.00 along b and 0.00 along c). The first transition at that point whose mean Kane energy is 1 eV or more lies 1.27 eV higher.", "Some polarisation reaches 1 per μm at 3.68 eV, and at 4.19 eV all of them do, a spread of 0.51 eV. By axis, it is first reached at 3.68 eV along a, 3.79 eV along b and 4.19 eV along c.", "Up to 11 eV, the mean ε₂, smoothed, has peaks of 9.3 at 5.8 eV and 4.3 at 8.7 eV."]}, "run_times": {"this_property": ["HSE06 single point with band energies (15 atoms, 48 k-points, bands at 10 k-points): 45 s on 16 vCPUs (Intel Xeon).", "r²SCAN single point with independent-particle optics, 2 runs (15 atoms, 105 k-points): 30 s (1 k-point for the optics, 54 empty bands) and 5.7 min (73 empty bands) on 4 vCPUs (AMD EPYC).", "Together these used 37 vCPU-minutes."]}}